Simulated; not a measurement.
{"formula": "ZnNi4O5", "space_group": "C2/m", "property": "shifts of the vibrations at Γ with pressure", "method": {"name": "harmonic modes at Γ, from force constants by displacements in r²SCAN+U, in cells with 2% less and more volume, with the shape and atoms relaxed, in the same magnetic order", "program": "The DFT code, with our own scripts for the modes and their slopes", "known_error": "We haven't tested a magnet's slopes against measurement, but in 14 insulators without moments, half of 62 measured slopes, all under 10 cm⁻¹ per GPa, were met within 0.4."}, "notes": ["A Grüneisen parameter is −d ln ν/d ln V, and a slope is that times the frequency over the bulk modulus, both at zero pressure and 0 K.", "In our tests, two codes' Grüneisen parameters differed by up to 0.15 for lines above 170 cm⁻¹, and mostly by up to 0.4 for those from 90 to 150, and none under 90 was compared. For a line near 90 cm⁻¹ that pressure softens fast, they were −5.9 and −4.4.", "Polar modes are taken at their transverse frequencies.", "The cell's angles change too, so the axes' changes needn't add up to the volume's.", "The remaining notes are on the crystal's structure and ground state.", "In our tests on oxides of divalent Mn or Ni, the gap in r²SCAN with a U was mostly too narrow, by up to 1.8 eV.", "r²SCAN+U can choose the wrong magnetic order, or give one to a crystal that really has none."], "structure": {"cell": {"a": 9.851, "b": 2.973, "c": 7.268, "beta": 119.47}, "sites": [["Zn", "2a", 0, 0, 0], ["Ni", "4i", 0.2002, 0, 0.799], ["Ni", "4i", 0.4003, 0, 0.5996], ["O", "2c", 0, 0, 0.5], ["O", "4i", 0.2009, 0, 0.3021], ["O", "4i", 0.3989, 0, 0.1023]], "relaxed_in": "r²SCAN+U (U = 2.4 eV on Ni)", "starting_structure": "a calculated one from the Materials Project"}, "values": {"highest_mode_slope_cm-1_per_GPa": 3.3, "highest_mode_gruneisen_parameter": 1.33, "least_gruneisen_parameter_of_modes_from_50_cm-1": 0.8, "modes": [{"frequency_cm-1": 139, "symmetry": "Au", "allowed_in": "infrared", "gruneisen_parameter": 1.7, "slope_cm-1_per_GPa": 1.1, "kinetic_energy_and_motion": "Zn 75%, Ni 20%"}, {"frequency_cm-1": 164, "symmetry": "Bg", "allowed_in": "Raman", "gruneisen_parameter": 0.8, "slope_cm-1_per_GPa": 0.7, "kinetic_energy_and_motion": "Ni 85%"}, {"frequency_cm-1": 169, "symmetry": "Bu", "allowed_in": "infrared", "gruneisen_parameter": 1.7, "slope_cm-1_per_GPa": 1.4, "kinetic_energy_and_motion": "Zn 52%, Ni 43%"}, {"frequency_cm-1": 189, "symmetry": "Bu", "allowed_in": "infrared", "gruneisen_parameter": 1.47, "slope_cm-1_per_GPa": 1.3, "kinetic_energy_and_motion": "Zn 58%, Ni 38%"}, {"frequency_cm-1": 189, "symmetry": "Au", "allowed_in": "infrared", "gruneisen_parameter": 1.65, "slope_cm-1_per_GPa": 1.5, "kinetic_energy_and_motion": "Ni 87%"}, {"frequency_cm-1": 189, "symmetry": "Ag", "allowed_in": "Raman", "gruneisen_parameter": 1.41, "slope_cm-1_per_GPa": 1.3, "kinetic_energy_and_motion": "Ni 92%"}, {"frequency_cm-1": 205, "symmetry": "Bg", "allowed_in": "Raman", "gruneisen_parameter": 1.82, "slope_cm-1_per_GPa": 1.8, "kinetic_energy_and_motion": "Ni 98%"}, {"frequency_cm-1": 216, "symmetry": "Ag", "allowed_in": "Raman", "gruneisen_parameter": 1.22, "slope_cm-1_per_GPa": 1.3, "kinetic_energy_and_motion": "Ni 95%"}, {"frequency_cm-1": 265, "symmetry": "Bu", "allowed_in": "infrared", "gruneisen_parameter": 1.34, "slope_cm-1_per_GPa": 1.7, "kinetic_energy_and_motion": "Ni 70%, Zn 23%"}, {"frequency_cm-1": 272, "symmetry": "Ag", "allowed_in": "Raman", "gruneisen_parameter": 1.53, "slope_cm-1_per_GPa": 2.0, "kinetic_energy_and_motion": "Ni 96%"}, {"frequency_cm-1": 284, "symmetry": "Bu", "allowed_in": "infrared", "gruneisen_parameter": 1.26, "slope_cm-1_per_GPa": 1.7, "kinetic_energy_and_motion": "Ni 65%, Zn 29%"}, {"frequency_cm-1": 299, "symmetry": "Ag", "allowed_in": "Raman", "gruneisen_parameter": 1.16, "slope_cm-1_per_GPa": 1.7, "kinetic_energy_and_motion": "Ni 99%"}, {"frequency_cm-1": 328, "symmetry": "Bg", "allowed_in": "Raman", "gruneisen_parameter": 2.6, "slope_cm-1_per_GPa": 4.1, "kinetic_energy_and_motion": "O 96%"}, {"frequency_cm-1": 353, "symmetry": "Au", "allowed_in": "infrared", "gruneisen_parameter": 2.36, "slope_cm-1_per_GPa": 4.0, "kinetic_energy_and_motion": "O 99%; stretches Ni–O"}, {"frequency_cm-1": 358, "symmetry": "Ag", "allowed_in": "Raman", "gruneisen_parameter": 2.35, "slope_cm-1_per_GPa": 4.0, "kinetic_energy_and_motion": "O 93%; stretches Ni–O"}, {"frequency_cm-1": 360, "symmetry": "Bu", "allowed_in": "infrared", "gruneisen_parameter": 2.5, "slope_cm-1_per_GPa": 4.3, "kinetic_energy_and_motion": "O 77%, Ni 23%; stretches Ni–O"}, {"frequency_cm-1": 363, "symmetry": "Bu", "allowed_in": "infrared", "gruneisen_parameter": 2.59, "slope_cm-1_per_GPa": 4.5, "kinetic_energy_and_motion": "O 81%, Ni 18%; stretches Ni–O"}, {"frequency_cm-1": 363, "symmetry": "Au", "allowed_in": "infrared", "gruneisen_parameter": 2.53, "slope_cm-1_per_GPa": 4.4, "kinetic_energy_and_motion": "O 83%, Ni 16%; stretches Ni–O"}, {"frequency_cm-1": 379, "symmetry": "Bg", "allowed_in": "Raman", "gruneisen_parameter": 2.47, "slope_cm-1_per_GPa": 4.5, "kinetic_energy_and_motion": "O 88%; stretches Ni–O"}, {"frequency_cm-1": 384, "symmetry": "Au", "allowed_in": "infrared", "gruneisen_parameter": 2.47, "slope_cm-1_per_GPa": 4.5, "kinetic_energy_and_motion": "O 85%; stretches Ni–O"}, {"frequency_cm-1": 384, "symmetry": "Bu", "allowed_in": "infrared", "gruneisen_parameter": 2.31, "slope_cm-1_per_GPa": 4.3, "kinetic_energy_and_motion": "O 88%; stretches Ni–O"}, {"frequency_cm-1": 389, "symmetry": "Ag", "allowed_in": "Raman", "gruneisen_parameter": 2.23, "slope_cm-1_per_GPa": 4.2, "kinetic_energy_and_motion": "O 95%; stretches Ni–O"}, {"frequency_cm-1": 395, "symmetry": "Bu", "allowed_in": "infrared", "gruneisen_parameter": 2.09, "slope_cm-1_per_GPa": 4.0, "kinetic_energy_and_motion": "O 96%; stretches Ni–O"}, {"frequency_cm-1": 517, "symmetry": "Bu", "allowed_in": "infrared", "gruneisen_parameter": 1.31, "slope_cm-1_per_GPa": 3.2, "kinetic_energy_and_motion": "O 98%; stretches Ni–O"}, {"frequency_cm-1": 517, "symmetry": "Ag", "allowed_in": "Raman", "gruneisen_parameter": 1.34, "slope_cm-1_per_GPa": 3.3, "kinetic_energy_and_motion": "O 97%; stretches Ni–O"}, {"frequency_cm-1": 521, "symmetry": "Bu", "allowed_in": "infrared", "gruneisen_parameter": 1.33, "slope_cm-1_per_GPa": 3.3, "kinetic_energy_and_motion": "O 97%; stretches Ni–O"}, {"frequency_cm-1": 524, "symmetry": "Ag", "allowed_in": "Raman", "gruneisen_parameter": 1.33, "slope_cm-1_per_GPa": 3.3, "kinetic_energy_and_motion": "O 97%"}], "bulk_modulus_GPa": 209, "percent_change_of_axes_for_1_percent_of_volume": {"a": 0.33, "b": 0.33, "c": 0.34}}, "ground_state": {"method": "r²SCAN+U", "program": "dft", "energy_above_hull_meV_per_atom": 25, "magnetic_order": "antiferromagnetic"}, "notes_on_the_results": {"notes": ["A separate calculation of its harmonic spectrum, by frozen waves, found no imaginary mode at its own wavevectors."]}, "run_times": {"this_property": ["r²SCAN+U relaxation in a fixed cell, 7 runs (20 atoms, 225 k-points, spin-polarised): from 16 s (2 steps) to 34 s (4 steps) on 16 vCPUs (AMD EPYC), summing to 2.9 min.", "r²SCAN+U finite-difference Γ-point phonons with their ground state, 3 runs (20 atoms, 96 k-points, spin-polarised): 4.5 to 5.7 min each on 16 vCPUs (AMD EPYC), summing to 15 min.", "Together these used 4.7 vCPU-hours."]}}